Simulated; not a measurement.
{"formula": "TiTaZn4", "space_group": "F-43m", "property": "electric field gradients and quadrupole couplings", "method": {"name": "r²SCAN", "program": "dft", "known_error": "In our tests on 74 crystals, none a known magnet or with a U, 83 quadrupole couplings lay typically 10% from the measured ones, but small ones can be far off, and in four salts with nearly degenerate d orbitals Fe's Mössbauer splittings were mostly 1.6 to 3 times too large."}, "notes": ["The gradients are for atoms at rest. Vzz is the tensor's principal value of largest size. A coupling is the size of eQVzz/h, for the isotope's tabulated quadrupole moment Q (Stone, IAEA, INDC(NDS)-0833, 2021).", "Spin–orbit coupling is left out, which can move the gradients at and beside Ta. In our tests it moved some heavy elements' by next to nothing, and Bi's in Bi₂Se₃ by over half.", "The remaining notes are on the crystal's structure and ground state.", "r²SCAN can give a metal moments that are too large, or that the real one lacks, and can choose the wrong order."], "caution": "Some of these results are doubtful; see the notes after them.", "structure": {"cell": {"a": 7.054}, "sites": [["Ti", "4a", 0, 0, 0], ["Ta", "4c", 0.25, 0.25, 0.25], ["Zn", "16e", 0.6249, 0.6249, 0.6249]], "relaxed_in": "r²SCAN", "starting_structure": "a calculated one from the Alexandria database"}, "values": {"sites": {"Ti": {"Vzz_1e21_V_per_m2": -0.76, "asymmetry": 0.0, "isotope": "49Ti", "quadrupole_coupling_size_MHz": 4.57, "highest_NQR_line_MHz": 0.978}, "Ta": {"Vzz_1e21_V_per_m2": -6.73, "asymmetry": 0.0, "isotope": "181Ta", "quadrupole_coupling_size_MHz": 515, "highest_NQR_line_MHz": 110}, "Zn": {"Vzz_1e21_V_per_m2": 4.08, "asymmetry": 0.0, "Vzz_axis": "along ⟨111⟩", "isotope": "67Zn", "quadrupole_coupling_size_MHz": 12.0, "highest_NQR_line_MHz": 3.61}}}, "ground_state": {"method": "r²SCAN", "program": "dft", "energy_above_hull_meV_per_atom": 58, "magnetic_order": "antiferromagnetic"}, "notes_on_the_results": {"notes": ["Among the atoms of Zn, Vzz lies along 4 different directions.", "At Ti and Ta, a coarser mesh of k-points may change the gradient by up to a quarter, or by 0.04 × 10²¹ V/m² where it is small.", "The gradients are those of the magnetic state, whose order, uneven filling of the orbitals or slight distortion can give a site a gradient or an asymmetry that the structure's symmetry forbids. Where it makes a site's atoms differ, the largest is given. Vzz runs from +3.26 to +4.08 at Zn. An NQR line leaves out the hyperfine field of that order, which would split it.", "The remaining notes are on the crystal's structure and ground state.", "In its magnetic order, a distortion strains the crystal by up to 0.8% and shifts atoms by up to 0.03 Å, which is averaged out in the structure that is given."]}, "run_times": {"this_property": ["r²SCAN single point with electric field gradients, 2 runs (12 atoms, spin-polarised): 31 s (500 k-points) and 52 s (1,323 k-points) on 16 vCPUs (AMD EPYC)."]}}